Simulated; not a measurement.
{"formula": "BaCu2(AsO4)2", "space_group": "P-1", "property": "effective masses", "method": {"name": "r²SCAN without spin–orbit coupling or phonons, as the bare bands' conductivity masses, averaged over each edge's carriers at 300 K", "program": "The DFT code and BoltzTraP2 26.3.1"}, "notes": ["A carrier's mass is the harmonic mean over directions.", "The distance to the next band is the least at one k-point, among the states within 0.1 eV of the edge.", "The moments are held in their order, which a real crystal may have lost at 300 K. Another order, even of nearly the same energy, can halve or double a heavy mass.", "Values are capped at 50 mₑ. A heavier mass is only rough, and the interpolation's noise can make it far too light.", "The remaining notes are on the crystal's structure and ground state.", "r²SCAN can choose the wrong magnetic order, or give one to a crystal that really has none."], "caution": "Some of these results are doubtful; see the notes after them.", "structure": {"cell": {"a": 5.591, "b": 6.243, "c": 6.158, "alpha": 71.81, "beta": 88.14, "gamma": 70.81}, "sites": [["Ba", "1a", 0, 0, 0], ["Cu", "2i", 0.2259, 0.3322, 0.3179], ["As", "2i", 0.3252, 0.4206, 0.7797], ["O", "2i", 0.114, 0.7003, 0.7262], ["O", "2i", 0.2213, 0.2694, 0.638], ["O", "2i", 0.3301, 0.2432, 0.0549], ["O", "2i", 0.3737, 0.5867, 0.2657]], "relaxed_in": "r²SCAN", "starting_structure": "a calculated one from the Open Quantum Materials Database"}, "values": {"electron_mass_mₑ": 43, "electron_masses_by_direction_mₑ": {"at 7° from [011]": 29, "at 13° from [11−1]": 41, "at 24° from the normal to the bc plane": "over 50"}, "electron_density_of_states_mass_mₑ": 20, "effective_density_of_conduction_states_at_300_K_per_cm3": 2.2e+21, "distance_to_the_next_conduction_band_of_its_spin_eV": 0.0, "hole_mass_mₑ": 39, "hole_masses_by_direction_mₑ": {"at 8° from a": 25, "at 11° from c": 39, "at 10° from the normal to the ac plane": "over 50"}, "hole_density_of_states_mass_mₑ": 21, "effective_density_of_valence_states_at_300_K_per_cm3": 2.4e+21, "distance_to_the_next_valence_band_of_its_spin_eV": 0.01}, "ground_state": {"method": "r²SCAN", "program": "dft", "energy_above_hull_meV_per_atom": 33, "magnetic_order": "antiferromagnetic"}, "notes_on_the_results": {"notes": ["Electrons: 29.1 mₑ at 7° from [011], 41.3 at 13° from [11−1] and 87 at 24° from the normal to the bc plane, with a harmonic mean of 42.8. Their density-of-states mass, with all bands and valleys, is 20.0 mₑ. At the edge's own wavevector, the next band of its spin lies 0.13 eV higher. Among the states within 0.1 eV of the edge, that vertical distance falls to zero.", "Holes: 25.4 mₑ at 8° from a, 39.4 at 11° from c and 86 at 10° from the normal to the ac plane, with a harmonic mean of 39.2. Their density-of-states mass, with all bands and valleys, is 20.8 mₑ. At the edge's own wavevector, the next band of its spin lies 0.12 eV lower. Among the states within 0.1 eV of the edge, that vertical distance falls to about 0.01 eV.", "The gap of these bands, 1.77 eV, is well under HSE06's, 4.08, but HSE06 can overstate the gaps of such compounds, so either may be the nearer.", "The magnetic cell is twice as large as the crystal's primitive cell. That folds the bands, so the next band can be the same one, brought from another wavevector.", "The remaining notes are on the crystal's structure and ground state.", "The crystal's relaxation moved far from the starting structure.", "Another structure of this formula, a measured one (COD 2002702) in space group P2_1/c, lies 22 meV per atom below the crystal.", "Without a U, the gap in r²SCAN of a compound with moments on an open d shell can be several times too narrow."], "on_the_method": {"known_error": "We have no test on magnets or on bands as narrow as its electrons' and holes', whose masses depend strongly on the functional, and whose real carriers often hop as small polarons."}}, "run_times": {"this_property": ["r²SCAN single point with band energies, 6 runs (26 atoms, 120 k-points, spin-polarised): from 21 s (bands at 2 k-points) to 3.4 min (bands at 320 k-points) on 16 vCPUs, summing to 8.6 min.", "BoltzTraP2, band interpolation and Boltzmann transport (26 atoms, 16 bands, 343 irreducible k-points): 8 s on 4 vCPUs (AMD EPYC).", "Together these used 2.3 vCPU-hours."]}}